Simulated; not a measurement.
{"formula": "K2Ag2TiTe4", "space_group": "C222", "property": "spin–orbit splittings at the band edges", "method": {"name": "r²SCAN with spin–orbit coupling", "program": "dft", "known_error": "In our tests on 11 semiconductors with no atom heavier than tellurium, r²SCAN's split-off energies were typically 5% under the measured ones (in Carrier and Wei, arXiv:cond-mat/0403409), while its gaps are usually too narrow, and its spin splittings have had only one test against measurement (Sakano et al., arXiv:1205.3005)."}, "notes": ["The bands, and so the gap, were made self-consistent with spin–orbit coupling, with no atom moved.", "Coordinates of k are in the reciprocal axes of the conventional cell.", "The remaining notes are on the crystal's structure and ground state.", "r²SCAN+rVV10 puts Cu's and Ag's filled d levels too high, so such a compound's gap is typically 0.6 to 1.1 eV too narrow, and can close."], "values": {"r²SCAN_gap_without_the_coupling_eV": 1.01, "r²SCAN_gap_with_the_coupling_eV": 1.0, "valence_top_at": "near k = (0.03, 0, 0.49)", "conduction_bottom_at": "zone-boundary point k = (0, 1, 0)", "valence_spin_splitting_meV": 12, "valence_spin_splitting_coefficient_α_eV_Å": 0.22, "conduction_spin_splitting_meV": 0, "conduction_spin_splitting_coefficient_α_eV_Å": 0.1}, "structure": {"cell": {"a": 6.351, "b": 14.347, "c": 6.325}, "sites": [["K", "4k", 0.25, 0.25, 0.2555], ["Ag", "2a", 0, 0, 0], ["Ag", "2c", 0.5, 0, 0.5], ["Ti", "2b", 0, 0.5, 0], ["Te", "8l", 0.2341, 0.3874, 0.7661]], "relaxed_in": "r²SCAN+rVV10", "starting_structure": "a calculated one, made by putting other elements into a structure from the Materials Project or the Crystallography Open Database and relaxing it with the learned potential PET-OMat"}, "ground_state": {"method": "r²SCAN+rVV10", "program": "dft", "energy_above_hull_meV_per_atom": 0, "magnetic_order": "none"}, "notes_on_the_results": {"notes": ["Without the coupling, neither edge is a threefold level that lies clear of the other bands, so no split-off energy is given.", "Spins at the valence edge: the band's two branches lie 12 meV apart. The edge lies 0.031 Å⁻¹ from the zone-boundary point k = (0, 0, 0.5), where time reversal makes them meet, and 2.3 meV higher than the band there. Near that point they part by 2αk, with a linear coefficient α of 0.22 eV Å along [1 0 0], 0.16 along [0 1 0], and next to nothing at right angles to both. The spins point towards the point or away from it, in a radial pattern. Their component along any one axis makes up at most 67% of their squared length, with each direction of k weighted by its splitting squared. Rashba's pattern makes up 0% of the spins' squared length, with the same weights.", "Spins at the conduction edge: the band's two branches lie within 1 meV of each other. Near the zone-boundary point k = (0, 1, 0) they part by 2αk, with a linear coefficient α of 0.10 eV Å along [1 0 0], 0.05 along [0 0 1], and next to nothing at right angles to both. The spins turn the opposite way to k as k goes round the point, in Dresselhaus's pattern. Their component along any one axis makes up at most 79% of their squared length, with each direction of k weighted by its splitting squared. Rashba's pattern makes up 0% of the spins' squared length, with the same weights."]}, "run_times": {"this_property": ["r²SCAN single point, 2 runs (9 atoms): 14 s (36 k-points) and 22 s (144 k-points) on 4 vCPUs (Intel Xeon).", "r²SCAN single point with band energies, 3 runs (9 atoms, 36 k-points): from 13 s (bands at 11 k-points) to 75 s (bands at 64 k-points) on 4 vCPUs (Intel Xeon), summing to 1.7 min.", "r²SCAN+SOC single point with band energies (9 atoms, 36 k-points, with a search for the band edges over many further k-points): 48 s on 16 vCPUs (Intel Xeon).", "Together these used 22 vCPU-minutes."]}}